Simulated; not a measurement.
{"formula": "Ti5Co4Pt", "space_group": "P4/mmm", "property": "magnetic ground state among collinear orders", "method": {"name": "r²SCAN", "program": "dft", "known_error": "On metals of V to Ni other than oxides and halides in our tests, it told rightly whether a magnet has a net moment or is an antiferromagnet in 82 of 96, made strong magnets' net moments 14% too large on average, and gave moments to 13 of 22 that have no magnetic order. Its competing phases and elements may have used any of our builds. Put on one zero, their energies agreed within 0.13 meV per atom in nine of ten, but about one magnetic run in fifty ended in another state."}, "notes": ["The moments are spins alone, and a site's is that within a sphere whose radius is about 0.4 of its atom's shortest bond.", "A label such as Ti1 counts that element's sites, in the structure's order.", "The values with spin–orbit coupling rest on a further run, with no atom moved and the spins started along c. All the others leave it out.", "r²SCAN puts the magnetic metals Cr, Fe and Co too low in energy beside many of their compounds, so one that has been made can seem unstable, most of all where that element is among its competing phases.", "Plain r²SCAN's moments in the antiferromagnetic metals that we tested were about right where the measured ones are large, but 1 to 2 μB too high where those are about 2 μB or less. Plain r²SCAN also gives moments, small or large, to many metals that have no magnetic order."], "caution": "Some of these results are doubtful; see the notes after them.", "structure": {"cell": {"a": 3.005, "c": 15.316}, "sites": [["Ti", "1a", 0, 0, 0], ["Ti", "2g", 0, 0, 0.1937], ["Ti", "2g", 0, 0, 0.3877], ["Co", "2h", 0.5, 0.5, 0.0964], ["Co", "2h", 0.5, 0.5, 0.2904], ["Pt", "1d", 0.5, 0.5, 0.5]], "relaxed_in": "r²SCAN", "starting_structure": "a calculated one from the Alexandria database"}, "values": {"magnetic_order": "antiferromagnetic", "kind_of_order_is_decided_in_this_method": true, "net_moment_μB_per_formula_unit": 0.0, "site_moments_μB": {"Ti1": [0.27, -0.27], "Ti2": [0.26, -0.26], "Co1": [1.38, -1.38], "Co2": [1.53, -1.53]}, "with_spin_orbit": {"sizes_of_spin_moments_μB": {"Ti": {"from": 0.11, "to": 0.26}, "Co": {"from": 1.38, "to": 1.52}}}, "without_it_on_the_same_k_points": {"sizes_of_spin_moments_μB": {"Ti": {"from": 0.07, "to": 0.27}, "Co": {"from": 1.39, "to": 1.53}}}, "list_of_orders": [{"order": "the ground state's order (spins opposed in none of the Co1–Co1 pairs at 2.95 Å, none of the Co1–Co2 pairs at 2.98 Å, none of the Co1–Co1 pairs at 3.03 Å and all of the Co2–Co2 pairs at 6.23 Å)", "energy_meV_per_magnetic_atom": -6.2}, {"order": "parallel spins", "energy_meV_per_magnetic_atom": 0}, {"order": "spins opposed in all of the Co1–Co1 pairs at 2.95 Å, none of the Co1–Co2 pairs at 2.98 Å, none of the Co1–Co1 pairs at 3.03 Å and all of the Co2–Co2 pairs at 6.23 Å", "energy_meV_per_magnetic_atom": 14.0}]}, "ground_state": {"method": "r²SCAN", "program": "dft", "energy_above_hull_meV_per_atom": 30}, "notes_on_the_results": {"notes": ["By their coarse meshes of k-points, the list's energies can be several meV off.", "Spins are parallel out to 6.01 Å, and opposed in all of the Co2–Co2 pairs at 6.42 Å and in none of the Co1–Co2 pairs at 6.64 Å.", "This is the lowest state found from 28 collinear starts. The list's distances and energies, per Co, are from rougher runs with fewer k-points, on the structure relaxed from parallel spins. With the two compared states relaxed and with the full k-points, this state lies 8.6 meV per Co below parallel spins. The list leaves out further states, from +14.4 up."]}}